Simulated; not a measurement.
{"formula": "Sr5In3", "space_group": "I4/mcm", "property": "thermal expansion", "method": {"name": "harmonic phonons by finite displacements in r²SCAN", "program": "The DFT code for the forces and phonopy 4.13 for the interpolation, with our own scripts for the force constants and sums"}, "notes": ["The electrons are smeared by 0.15 eV, which weakens any anomaly that comes from the Fermi surface.", "The k-points can move a metal's low modes far: in our tests a denser mesh raised one by half in one metal, and made a large imaginary one real in another.", "The spectrum is that of this magnetic state, and weak moments that the real metal lacks could hide an instability.", "r²SCAN can invent an imaginary mode in a magnetic metal: in our test it gave a stable ferromagnet (hcp Co) a large one, in two programs.", "Wavevectors q are in the reciprocal axes of the conventional cell."], "caution": "Some of these results are doubtful; see the notes after them.", "values": {"mean_linear_expansion_at_300_K_1e-6_per_K": null}, "structure": {"cell": {"a": 8.778, "c": 16.511}, "sites": [["Sr", "4c", 0, 0, 0], ["Sr", "16l", 0.1772, 0.6772, 0.1446], ["In", "4a", 0, 0, 0.25], ["In", "8h", 0.3865, 0.8865, 0]], "relaxed_in": "r²SCAN", "starting_structure": "a measured one from the Crystallography Open Database"}, "ground_state": {"method": "r²SCAN", "program": "dft", "energy_above_hull_meV_per_atom": 9, "magnetic_order": "ferromagnetic", "kind_of_order_is_decided_in_this_method": false}, "notes_on_the_results": {"notes": ["No expansion was calculated, since the quasi-harmonic approximation needs every phonon to be real.", "Harmonic force constants are symmetric, but those from this crystal's frozen waves depart from that by up to 0.63 eV/Å², where under 0.01 is usual. So the waves' forces are unsound, perhaps because the electrons didn't keep one state as the atoms moved, and they don't show whether the crystal would distort. None of the spectrum's numbers counts as a value.", "The imaginary modes weren't calculated again with more k-points, although too few can make one where the bands are steep.", "There are imaginary modes at 4 of the 4 wavevectors that were calculated. The lowest calculated mode is 144i cm⁻¹ at the zone-boundary point q = (0, 0, 1). It has 55% of its kinetic energy on In and 45% on Sr, and moves the atoms mostly perpendicular to c. In moves furthest.", "The remaining notes are on the crystal's structure and ground state.", "The magnetic order is undecided, since a rougher run with opposed spins, which are slight within the atomic spheres, ended near or below parallel spins and wasn't followed up. DFT often gives a metal weak moments that the real one lacks, so this one's may not be real."], "on_the_method": {"known_error": "This calculation's forces are unsound, so the errors that the method had in our tests don't apply to it."}}, "run_times": {"this_property": ["r²SCAN single point, 36 runs (spin-polarised): from 47 s (16 atoms, 128 k-points) to 35 min (32 atoms, 64 k-points) on 16 vCPUs (AMD EPYC), summing to 11 h.", "phonopy, phonon spectrum and thermal properties from given force constants (16 atoms): 2 s on 4 vCPUs (AMD EPYC).", "phonopy, phonon density of states from given force constants (16 atoms): 2 s on 4 vCPUs (AMD EPYC).", "Together these used 175 vCPU-hours."]}}